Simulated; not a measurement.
{"formula": "C2H4N8O2Rb2", "space_group": "P2_1/c", "property": "band gap", "method": {"name": "HSE06, without phonons or spin–orbit coupling, but for the values that name the coupling", "program": "dft"}, "notes": ["Coordinates of k are in the reciprocal axes of the conventional cell."], "values": {"band_gap_eV": 5.34, "gap_type": "indirect", "valence_top_at": "zone-boundary point k = (0.5, 0, 0)", "conduction_bottom_at": "Γ", "least_direct_gap_eV": 5.69, "least_direct_gap_at": "zone-boundary point k = (0.5, 0, 0)", "band_gap_with_spin_orbit_eV": 5.34}, "structure": {"cell": {"a": 4.022, "b": 11.275, "c": 9.84, "beta": 92.63}, "sites": [["Rb", "4e", 0.2357, 0.0962, 0.1706], ["C", "4e", 0.0856, 0.5559, 0.994], ["O", "4e", 0.2731, 0.0903, 0.8703], ["N", "4e", 0.1039, 0.617, 0.8778], ["N", "4e", 0.2467, 0.6115, 0.0976], ["N", "4e", 0.2832, 0.7131, 0.9114], ["N", "4e", 0.3665, 0.7096, 0.042], ["H", "4e", 0.1515, 0.1059, 0.7832], ["H", "4e", 0.405, 0.1626, 0.8886]], "relaxed_in": "r²SCAN+rVV10", "starting_structure": "a calculated one from the Materials Cloud three-dimensional crystals database, as copied in the data set Massive Atomic Diversity"}, "ground_state": {"method": "r²SCAN+rVV10", "program": "dft", "energy_above_hull_meV_per_atom": 162, "band_gap_eV": 4.43, "magnetic_order": "none"}, "notes_on_the_results": {"notes": ["Spin–orbit coupling doesn't change the gap in r²SCAN on this structure, and so is taken not to change HSE06's."], "on_the_method": {"known_error": "In our tests on crystals other than halides to which it gave 4 to 6 eV, HSE06 missed 14 measured band gaps by 0.4 eV on average, nearly always too narrow, and 28 edges of absorption by as much, either way."}}, "run_times": {"this_property": ["HSE06 single point with band energies (36 atoms, 12 k-points, bands at 4 k-points): 29 s on 16 vCPUs (AMD EPYC).", "r²SCAN single point (36 atoms, 20 k-points): 16 s on 4 vCPUs (AMD EPYC).", "r²SCAN single point (36 atoms, 84 k-points): 13 s on 16 vCPUs (AMD EPYC).", "r²SCAN single point with band energies, 2 runs (36 atoms, 20 k-points): 11 s (bands at 15 k-points) and 21 s (bands at 67 k-points) on 16 vCPUs (AMD EPYC).", "r²SCAN+SOC single point with band energies (36 atoms, 20 k-points, with a search for the band edges over many further k-points): 26 s on 16 vCPUs (AMD EPYC).", "Together these used 28 vCPU-minutes.", "Of these, the runs added for a study of the band edges with spin–orbit coupling (methods run: r²SCAN, r²SCAN+SOC) used 20 vCPU-minutes.", "A calculation may also rest on runs that weren't added for it."]}}